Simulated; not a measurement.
{"formula": "Mn2Pd9Te", "space_group": "P4/mmm", "property": "magnetic ground state among collinear orders", "method": {"name": "r²SCAN", "program": "dft", "known_error": "On metals of V to Ni other than oxides and halides in our tests, it told rightly whether a magnet has a net moment or is an antiferromagnet in 82 of 96, made strong magnets' net moments 14% too large on average, and gave moments to 13 of 22 that have no magnetic order. Its competing phases and elements may have used any of our builds. Put on one zero, their energies agreed within 0.13 meV per atom in nine of ten, but about one magnetic run in fifty ended in another state."}, "notes": ["The moments are spins alone, and a site's is that within a sphere whose radius is about 0.4 of its atom's shortest bond.", "A label such as Pd1 counts that element's sites, in the structure's order.", "The values with spin–orbit coupling rest on a further run, with no atom moved and the spins started along c. All the others leave it out.", "Moments that are too large can reverse the polarisation's sign, as they do in iron.", "In our tests r²SCAN made most magnetic metals' net moments too large, a few by over half. A weak moment can be several times too large, and even a large one may not be real."], "caution": "Some of these results are doubtful; see the notes after them.", "structure": {"cell": {"a": 3.947, "c": 11.911}, "sites": [["Mn", "2g", 0, 0, 0.3405], ["Pd", "1c", 0.5, 0.5, 0], ["Pd", "2e", 0, 0.5, 0.5], ["Pd", "2h", 0.5, 0.5, 0.3377], ["Pd", "4i", 0, 0.5, 0.1757], ["Te", "1a", 0, 0, 0]], "relaxed_in": "r²SCAN", "starting_structure": "a calculated one from the Alexandria database"}, "values": {"magnetic_order": "ferromagnetic", "kind_of_order_is_decided_in_this_method": false, "net_moment_μB_per_formula_unit": 10.32, "magnetisation_T": 0.65, "site_moments_μB": {"Mn": 4.2, "Pd1": 0.08, "Pd2": 0.26, "Pd3": 0.26, "Pd4": 0.18, "Te": 0.05}, "spin_polarisation_at_fermi_level_percent": -29, "with_spin_orbit": {"sizes_of_spin_moments_μB": {"Mn": 4.19, "Pd": {"from": 0.08, "to": 0.26}}, "net_spin_moment_μB_per_formula_unit": 10.29}, "without_it_on_the_same_k_points": {"sizes_of_spin_moments_μB": {"Mn": 4.2, "Pd": {"from": 0.08, "to": 0.26}}, "net_spin_moment_μB_per_formula_unit": 10.33}, "list_of_orders": [{"order": "parallel spins", "energy_meV_per_magnetic_atom": 0}, {"order": "spins opposed in none of the Mn–Mn pairs at 3.80 Å, none at 3.95 Å and all at 8.11 Å", "energy_meV_per_magnetic_atom": 10.5}, {"order": "spins opposed in none of the Mn–Mn pairs at 3.80 Å, 1/4 at 3.95 Å and none at 8.11 Å", "energy_meV_per_magnetic_atom": 17.7}, {"order": "spins opposed in all of the Mn–Mn pairs at 3.80 Å, none at 3.95 Å and none at 8.11 Å", "energy_meV_per_magnetic_atom": 19.7}]}, "ground_state": {"method": "r²SCAN", "program": "dft", "energy_above_hull_meV_per_atom": 41}, "notes_on_the_results": {"notes": ["By their coarse meshes of k-points, the list's energies can be several meV off.", "The polarisation is averaged over about 0.1 eV, and is negative since it favours the minority spin.", "The magnetic order is undecided, since the lowest states are too close to rank with confidence. One of them has opposed spins and no net moment, and the values are for another. The pairs that Te bridges at over 140° are Pd–Te–Pd at 5.75 Å (180°).", "This is the lowest state found from 13 collinear starts. The list's distances and energies, per Mn, are from rougher runs with fewer k-points, on the structure relaxed from parallel spins. With the full k-points, and relaxed only where that promised a gain, the best other state lies 3.5 meV per Mn higher. The list leaves out further states, from +21 up."]}}